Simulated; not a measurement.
{"formula": "CaIrIn2Al2", "space_group": "Pmma", "property": "Bader charges", "method": {"name": "r²SCAN, with Bader's analysis of the density", "program": "our DFT code", "known_error": "In our tests on over 100 crystals, our DFT code's and VASP's mean charges of an element differed by 0.01 e in the median, and by about 0.3 e at most, in perchlorates, where our DFT code's match a calculation with all the electrons."}, "notes": ["Sites are numbered by element in the order of the structure's list, and are given only where an element's atoms differ by 0.05 e or more.", "A Bader charge is not an oxidation state: in a salt it's usually smaller, and in an alloy it also counts how the atoms share the space.", "Our own script averages the atoms' charges, and gives any maximum of the density on a bond between two like atoms of a non-metal or metalloid to those atoms.", "Electrons between the atoms, as in an electride, count as an atom's unless the density has a maximum there.", "The values leave out spin–orbit coupling."], "structure": {"cell": {"a": 8.327, "b": 4.146, "c": 7.17}, "sites": [["Ca", "2e", 0.25, 0, 0.3947], ["Ir", "2e", 0.25, 0, 0.8368], ["In", "4j", 0.0501, 0.5, 0.6997], ["Al", "2a", 0, 0, 0], ["Al", "2f", 0.25, 0.5, 0.0469]], "relaxed_in": "r²SCAN", "starting_structure": "a calculated one from the Open Quantum Materials Database"}, "values": {"mean_charges_e": {"Ca": 1.36, "Ir": -3.56, "In": -0.27, "Al": 1.37}, "charges_of_unlike_sites_e": {"Al1": 1.7, "Al2": 1.04}, "mean_basin_volumes_Å3": {"Ca": 14.7, "Ir": 34.1, "In": 26.4, "Al": 11.1}}, "ground_state": {"method": "r²SCAN", "program": "our DFT code", "energy_above_hull_meV_per_atom": 115, "magnetic_order": "none"}, "run_times": {"this_property": ["Our DFT code, r²SCAN single point with Bader charges (12 atoms, 360 k-points): 14 s on 16 vCPUs (Intel Xeon)."]}}